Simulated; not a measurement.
{"formula": "Sc2Fe", "space_group": "I4/mmm", "property": "surface energy and work function", "of": {"face": "(1 0 1)", "terminations": ["Fe, with Sc at 1.12 Å beneath it as cut", "Sc, with Sc at 0.79 Å beneath it as cut"]}, "method": {"name": "r²SCAN on a slab", "program": "dft"}, "notes": ["The slab's two sides differ, so its energy and stress are their means, and any pair of numbers is in the order of the terminations.", "The slab is bare and stoichiometric. A learned potential (PET-OMat) chose its cut and starting positions, from which r²SCAN relaxed it, with its middle held.", "The remaining notes are on the crystal's structure and ground state.", "r²SCAN puts the magnetic metals Cr, Fe and Co too low in energy beside many of their compounds, so one that has been made can seem unstable, most of all where that element is among its competing phases."], "caution": "Some of these results are doubtful; see the notes after them.", "structure": {"cell": {"a": 3.136, "c": 11.348}, "sites": [["Sc", "4e", 0, 0, 0.3698], ["Fe", "2a", 0, 0, 0]], "relaxed_in": "r²SCAN", "starting_structure": "a calculated one, made by putting other elements into a structure from the Materials Project or the Crystallography Open Database and relaxing it with the learned potential PET-OMat", "slab": {"atoms": 48, "thickness_A": 12.1, "surface_cell": {"a": 6.09, "b": 12.46, "gamma": 103.3}}}, "values": {"mean_surface_energy_J_per_m2": null, "work_function_eV": null}, "ground_state": {"method": "r²SCAN", "program": "dft", "energy_above_hull_meV_per_atom": 110, "magnetic_order": "antiferromagnetic", "kind_of_order_is_decided_in_this_method": false}, "notes_on_the_results": {"notes": ["Those differ slightly, which adds to the error of any difference between the runs, and can by itself fail a check.", "The slab, or the cell that it's set against, may not have kept the crystal's state of spins and orbitals. So its figures are unreliable, and none is given as a value.", "The cut breaks 21.7 Sc–Fe (2.66 Å) and 21.7 Sc–Sc (3.14 to 3.51 Å) bonds per nm², for the two new faces together.", "The remaining notes are on the crystal's structure and ground state.", "The magnetic order is undecided, since the lowest states are too close to rank with confidence. DFT often gives a metal weak moments that the real one lacks, so this one's may not be real."], "on_the_method": {"known_error": "None applies, since it gives no value."}}, "run_times": {"this_property": ["The learned potential PET-OMat, first guess at the structure, which DFT may not use (12 atoms): 9 s on 4 vCPUs (AMD EPYC).", "The learned potential PET-OMat, screening and relaxations of candidate slabs, 3 runs (at most 96 atoms): from 53 s (1 face) to 2.6 min (12 faces) on 16 vCPUs, summing to 4.6 min.", "r²SCAN relaxation in a fixed cell, 3 runs (spin-polarised, cell with vacuum): from 67 s (24 atoms, 45 k-points, 5 steps) to 18 min (60 atoms, 20 k-points, 9 steps) on 16 vCPUs, summing to 24 min.", "r²SCAN single point, 7 runs (spin-polarised): from 60 s (12 atoms, 990 k-points) to 21 min (48 atoms, 45 k-points, cell with vacuum) on 16 vCPUs, summing to 46 min.", "r²SCAN relaxation in a fixed cell, with its SCF unconverged (48 atoms, 18 k-points, spin-polarised, cell with vacuum): 25 min on 16 vCPUs (Intel Xeon).", "r²SCAN relaxation in a fixed cell (48 atoms, 18 k-points, spin-polarised, cell with vacuum, 6 steps): 3.4 h on 32 vCPUs (Intel Xeon).", "Together these used 134 vCPU-hours.", "These runs were for 4 cuts of its faces together."]}}